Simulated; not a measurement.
{"formula": "LaYCu2O4", "space_group": "P-3m1", "property": "band gap under pressure", "method": {"name": "r²SCAN, from cells of slightly less and more volume with the shape and atoms relaxed, at 0 K", "program": "dft", "known_error": "In our tests of r²SCAN on nine mostly stiff crystals without moments, the gap's dE/d ln V was on average 1.0 eV from the measured one and its dE/dP 7 meV per GPa, though a soft crystal's error per GPa can be many times that."}, "notes": ["The remaining notes are on the crystal's structure and ground state.", "r²SCAN binds monovalent Cu in oxides too weakly against divalent Cu and the metal, by about 0.1 eV for each Cu atom in our test against measurement. So it makes Cu₂O unstable against CuO and Cu, though the real one is stable.", "r²SCAN puts Cu's and Ag's filled d levels too high, so such a compound's gap is typically 0.8 to 1.5 eV too narrow, and can close."], "caution": "Some of these results are doubtful; see the notes after them.", "values": {"gap_slope_with_pressure_meV_per_GPa": 5.2, "gap_slope_with_log_volume_eV": -0.59, "least_direct_gap_slope_with_log_volume_eV": -0.28, "hydrostatic_bulk_modulus_GPa": 114}, "structure": {"cell": {"a": 3.696, "c": 11.311}, "sites": [["La", "1a", 0, 0, 0], ["Y", "1b", 0, 0, 0.5], ["Cu", "2d", "1/3", "2/3", 0.2571], ["O", "2d", "1/3", "2/3", 0.0979], ["O", "2d", "1/3", "2/3", 0.4162]], "relaxed_in": "r²SCAN", "starting_structure": "a calculated one from the Open Quantum Materials Database"}, "ground_state": {"method": "r²SCAN", "program": "dft", "energy_above_hull_meV_per_atom": 55, "band_gap_eV": 2.87, "magnetic_order": "none"}, "notes_on_the_results": {"notes": ["With 2% less and more volume (steps of 0.02 in ln V), and the shape and atoms relaxed, the pressure changes by +2.37 and −2.18 GPa, which is a bulk modulus of 114 GPa. Each 1% of volume changes a by 0.41% and c by 0.17%.", "The r²SCAN gap changes by +11 meV when squeezed and by −13 meV when stretched, so dE/d ln V is −0.59 eV and dE/dP is 5.2 meV per GPa.", "The least direct gap changes by +4 meV when squeezed and by −7 meV when stretched, so its dE/d ln V is −0.28 eV and its dE/dP is 2.4 meV per GPa.", "A slope of under 1 eV in the volume is within the method's error, so even its sign is unsure."]}, "run_times": {"this_property": ["r²SCAN relaxation in a fixed cell, 5 runs (8 atoms, 400 k-points): from 7 s (2 steps) to 11 s (4 steps) on 16 vCPUs (AMD EPYC), summing to 43 s.", "r²SCAN single point with band energies, 3 runs (8 atoms): from 9 s (98 k-points, bands at 50 k-points) to 10 s (72 k-points, bands at 50 k-points) on 4 vCPUs (AMD EPYC), summing to 28 s.", "Together these used 13 vCPU-minutes."]}}